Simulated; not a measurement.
{"formula": "Ca3CoN3", "space_group": "P6_3/m", "property": "band gap and magnetic moments under pressure", "method": {"name": "r²SCAN, from cells of slightly less and more volume with the shape and atoms relaxed, at 0 K", "program": "dft", "known_error": "In our tests of r²SCAN on nine mostly stiff crystals without moments, the gap's dE/d ln V was on average 1.0 eV from the measured one and its dE/dP 7 meV per GPa, though a soft crystal's error per GPa can be many times that, and those tests say nothing of a magnet's slopes."}, "notes": ["The remaining notes are on the crystal's structure and ground state.", "r²SCAN can choose the wrong magnetic order, or give one to a crystal that really has none."], "caution": "The crystal's structure or ground state is in some doubt; see the notes after the results.", "values": {"gap_slope_with_pressure_meV_per_GPa": -13.8, "gap_slope_with_log_volume_eV": 1.16, "least_direct_gap_slope_with_log_volume_eV": 1.16, "log_moment_slope_with_log_volume": 0.2, "hydrostatic_bulk_modulus_GPa": 84.1}, "structure": {"cell": {"a": 7.178, "c": 4.942}, "sites": [["Ca", "6h", 0.3609, 0.0762, 0.25], ["Co", "2c", "1/3", "2/3", 0.25], ["N", "6h", 0.097, 0.6971, 0.25]], "relaxed_in": "r²SCAN", "starting_structure": "a calculated one from the Materials Project"}, "ground_state": {"method": "r²SCAN", "program": "dft", "energy_above_hull_meV_per_atom": 0, "band_gap_eV": 0.9, "magnetic_order": "antiferromagnetic", "kind_of_order_is_decided_in_this_method": false}, "notes_on_the_results": {"notes": ["With 2% less and more volume (steps of 0.02 in ln V), and the shape and atoms relaxed, in the same magnetic order, the pressure changes by +1.78 and −1.58 GPa, which is a bulk modulus of 84.1 GPa. Each 1% of volume changes a by 0.37% and c by 0.25%.", "The r²SCAN gap changes by −24 meV when squeezed and by +22 meV when stretched, so dE/d ln V is 1.16 eV and dE/dP is −13.8 meV per GPa.", "The gap stays direct, so the least direct gap has nearly the same slope.", "The integral of the spin density's size, which is 0.58 μB per atom, changes by −0.41% when squeezed and by +0.39% when stretched, so d ln m/d ln V is 0.20.", "The remaining notes are on the crystal's structure and ground state.", "Learned potentials relaxed some other structures of this formula and put them higher, and DFT didn't calculate them, so one may still be lower.", "The magnetic order is undecided, since the states that were compared may fill their orbitals differently.", "Without a U, the gap in r²SCAN of a compound with moments on an open d shell can be several times too narrow."]}, "run_times": {"this_property": ["r²SCAN relaxation in a fixed cell, 11 runs (28 atoms, 100 k-points, spin-polarised): from 40 s (1 step) to 85 s (4 steps) on 16 vCPUs (AMD EPYC), summing to 11 min.", "r²SCAN single point with band energies, 3 runs (28 atoms, 100 k-points, bands at 54 k-points, spin-polarised): 49 to 61 s each on 16 vCPUs (AMD EPYC), summing to 2.8 min.", "Together these used 3.8 vCPU-hours."]}}